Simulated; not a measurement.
{"formula": "HfPtSn", "space_group": "F-43m", "property": "dielectric response", "method": {"name": "r²SCAN perturbation theory, at 0 K", "program": "dft", "known_error": "In our tests against measurements, in r²SCAN, electronic permittivities over 5, in transition metals' compounds, were typically 16% too high (12 crystals), and static ones under 20 in those compounds were 13% off (10, mostly measured at room temperature)."}, "notes": ["In our tests on crystals that have gaps under 1.5 eV and no Pb or Bi, the electronic permittivity was up to 40% off.", "The indices and the reflectance, at normal incidence, hold well below the gap and above the vibrations, and the polarisability is by Clausius and Mossotti's relation.", "The listed frequencies are harmonic, at Γ and transverse, with each degenerate set given once. Stability away from Γ wasn't calculated.", "The static permittivity is for a cell that keeps its shape, so it leaves out any part from a piezoelectric strain.", "The values leave out spin–orbit coupling.", "The remaining notes are on the crystal's structure and ground state.", "In an intermetallic compound, boride, carbide or silicide of a transition metal, the gap in r²SCAN can be too wide as well as too narrow.", "With spin–orbit coupling a gap in r²SCAN is usually too narrow, so it needn't be nearer the real one than the gap without."], "caution": "Some of these results are doubtful; see the notes after them.", "structure": {"cell": {"a": 6.344}, "sites": [["Hf", "4a", 0, 0, 0], ["Pt", "4c", 0.25, 0.25, 0.25], ["Sn", "4b", 0.5, 0.5, 0.5]], "relaxed_in": "r²SCAN", "starting_structure": "a calculated one from the Open Quantum Materials Database"}, "values": {"static_permittivity": 18.7, "electronic_permittivity": 14.7, "ionic_permittivity": 3.99, "refractive_index": 3.83, "principal_refractive_indices": [3.835, 3.835, 3.835], "birefringence": 0.0, "reflectance_below_the_gap": 0.344, "electronic_polarisability_Å3_per_formula_unit": 12.5, "static_permittivity_tensor": [[18.7, 0, 0], [0, 18.7, 0], [0, 0, 18.7]], "electronic_permittivity_tensor": [[14.7, 0, 0], [0, 14.7, 0], [0, 0, 14.7]], "born_charges_e": [{"site": "Hf", "mean": 2.6}, {"site": "Pt", "mean": -4.02}, {"site": "Sn", "mean": 1.43}], "infrared_active_frequencies_cm-1": [153, 171], "permittivity_that_each_adds": [1.85, 2.14], "other_optical_frequencies_cm-1": [], "highest_polar_longitudinal_frequency_cm-1": 187}, "ground_state": {"method": "r²SCAN", "program": "dft", "energy_above_hull_meV_per_atom": 0, "magnetic_order": "none"}, "notes_on_the_results": {"notes": ["The k-mesh may be coarse for the vibrations. It wasn't refined further, since a small error in their forces would change the static permittivity by under 4%.", "Of the 3.99 that the ions add to the mean permittivity, 2.14 comes from the vibration at 171 cm⁻¹ (kinetic energy 61% Sn and 39% Pt) and 1.85 from that at 153 cm⁻¹ (64% Hf, 21% Pt and 15% Sn). The polar vibrations' mean frequency, weighted by what each adds and taken over inverse squares, is 162 cm⁻¹.", "The lowest optical vibration's kinetic energy is 64% Hf, 21% Pt and 15% Sn, and the highest one's 61% Sn and 39% Pt."]}, "run_times": {"this_property": ["r²SCAN DFPT Γ-point phonons, permittivity and Born charges with their ground state (3 atoms, 6×6×6 k-mesh, further k-points of its own for the field's response): 14 s on 4 vCPUs (AMD EPYC)."]}}